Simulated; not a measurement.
{"formula": "PtAl", "space_group": "P2_13", "property": "phonon-limited electrical resistivity", "method": {"name": "Harmonic phonons and their coupling to the electrons by linear response in r²SCAN, without spin–orbit coupling, and then the Boltzmann equation, whose result our own script scales to the converged plasma energy", "program": "dft", "known_error": "In our tests it gave 0.35 to 1.6 times the measured resistivities of 37 compounds, and typically 0.85 times."}, "notes": ["The mesh of phonons stands for a supercell 15 Å wide. The electrons' smearing of 0.4 eV, with which the phonons were calculated, can hide a weak charge-density wave. For the sums over the Fermi surface, the phonons and their coupling were interpolated onto a much denser mesh.", "The wire is a square one along an edge of the cubic cell, whose walls scatter every electron diffusely. Wires in other directions may differ: in our two tests on cubic metals, they gave up to 7% more in NiAl, and about twice as much in ReO₃.", "Spin–orbit coupling is left out, which may matter with Pt.", "In our tests on 20 superconductors, λ in r²SCAN was typically 1.5 times the value inferred from experiment."], "caution": "Some of these results are doubtful; see the notes after them.", "structure": {"cell": {"a": 4.879}, "sites": [["Pt", "4a", 0.0951, 0.0951, 0.0951], ["Al", "4a", 0.4059, 0.4059, 0.4059]], "relaxed_in": "r²SCAN", "starting_structure": "a calculated one from the Materials Project"}, "values": {"resistivity_300K_microohm_cm": 23, "resistivity_rise_300K_percent_per_K": 0.36, "resistivity_77K_microohm_cm": 4.0, "resistivity_of_8nm_wire_along_best_of_three_axes_300K_microohm_cm": 73, "current_weighted_mean_free_path_300K_nm": 19, "drude_lifetime_300K_fs": 26, "electronic_thermal_conductivity_by_wiedemann_franz_300K_W_per_m_K": 32, "plasma_energy_eV": 2.9, "root_mean_square_fermi_speed_1e6_m_per_s": 0.6, "states_of_both_spins_at_fermi_level_per_eV_per_atom": 0.13, "electron_phonon_coupling_lambda": 0.15, "transport_electron_phonon_coupling": 0.16, "phonon_energy_below_which_half_of_the_transport_coupling_lies_meV": 12, "phonon_energy_below_which_half_of_the_resistivity_at_77K_lies_meV": 12}, "measured": ["The measured resistivity is 51 μΩ cm, of which about 5 μΩ cm is residual, at 300 K, by electrical transport, on a single crystal (Saini et al., arXiv:2206.01159, 2022).", "A measured resistivity includes scattering by defects, and in a magnet by spins.", "Measured: resistivity 51 μΩ cm (cubic chiral B20 (FeSi type), single crystal, 300 K, electrical transport)."], "ground_state": {"method": "r²SCAN", "program": "dft", "energy_above_hull_meV_per_atom": 0, "magnetic_order": "none"}, "notes_on_the_results": {"notes": ["The density of states is averaged over much less than 0.1 eV, and a mean over that range differs from it.", "In μΩ cm, the resistivity is 1207 times the transport coupling, λ_tr, over the square of the plasma energy in eV, times 0.95 for how fully 300 K excites the phonons, and times 1.04 for the rest: the current favours the states that scatter least, and the bands change within kT of the Fermi level. The rise with temperature and the value at 77 K are by Ziman's formula, which at 77 K lay 10 to 80% above the full Boltzmann equation in our tests.", "The mean free path isn't scaled to the converged plasma energy, and its convergence with the mesh for the Fermi surface wasn't checked. With an eighth of the points on the mesh for the Fermi surface, the resistivity comes out 7% higher, and the wire's differs by 3%. That is usually mostly the coarser mesh's own error, and no error bar. The full mesh's density of states is within 3% of the converged one. There were 2 runs, in which the phonons' mesh, the k-points and the Fermi surface's mesh stood for supercells of the following widths. At 15, 29 and 88 Å, the Fermi surface wasn't well resolved, and λ was 0.16. The run at 15, 29 and 117 Å gave this result. The phonons' own mesh wasn't refined. The phonons were calculated directly at none of the wavevectors that would double the primitive cell, so an instability there could be missed.", "The remaining notes are on the crystal's structure and ground state.", "Learned potentials relaxed some other structures of this formula and put them higher, and DFT didn't calculate them, so one may still be lower.", "Spin–orbit coupling takes the ground state's density of states at the Fermi level from 0.14 to 0.17 per eV per atom."]}, "run_times": {"this_property": ["r²SCAN single point, 2 runs (8 atoms): 6 s (5×5×5 k-mesh) and 8 s (686 k-points) on 4 vCPUs (Intel Xeon).", "r²SCAN relaxation (8 atoms, 432 k-points, 3 steps): 8 s on 4 vCPUs (Intel Xeon 6975P-C).", "r²SCAN DFPT electron–phonon coupling with its ground state, Boltzmann resistivity and Eliashberg equations, 2 runs (8 atoms, 6×6×6 k-mesh, 3×3×3 q-mesh): 26 min (18×18×18 fine k- and q-mesh) and 54 min (24×24×24 fine k- and q-mesh) on 60 vCPUs.", "Together these used 80 vCPU-hours."]}}